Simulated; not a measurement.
{"formula": "Sc5Co2In4", "space_group": "Pbam", "property": "plasma frequency and Fermi velocity", "method": {"name": "r²SCAN", "program": "The DFT code and BoltzTraP2 26.3.1", "known_error": "In our tests on 28 metals, its plasma frequencies missed the measured ones by 13% in the median and were mostly too high, most of all in the magnets Fe and FeSn, at 1.7 and 2.6 times the measured."}, "notes": ["BoltzTraP2 interpolated the bands from 966 irreducible k-points. The sums over the Fermi surface are at 300 K, without spin–orbit coupling. The plasma frequency is Drude's, unscreened. All electrons are taken to have one mean free path λ, which isn't calculated. Correlations that make electrons heavier are left out.", "These are the figures of the magnetic order that is given, and can change much with that order.", "The remaining notes are on the crystal's structure and ground state.", "r²SCAN puts the magnetic metals Cr, Fe and Co too low in energy beside many of their compounds, so one that has been made can seem unstable, most of all where that element is among its competing phases.", "r²SCAN can give a metal moments that are too large, or that the real one lacks, and can choose the wrong order."], "structure": {"cell": {"a": 7.586, "b": 17.343, "c": 3.301}, "sites": [["Sc", "2a", 0, 0, 0], ["Sc", "4g", 0.1254, 0.4119, 0], ["Sc", "4g", 0.244, 0.7216, 0], ["Co", "4h", 0.0371, 0.306, 0.5], ["In", "4h", 0.0677, 0.8475, 0.5], ["In", "4h", 0.2007, 0.5691, 0.5]], "relaxed_in": "r²SCAN", "starting_structure": "a calculated one from the Materials Project"}, "values": {"plasma_frequency_eV": 2.65, "rms_fermi_velocity_1e5_m_per_s": 3.34, "resistivity_times_mean_free_path_1e-16_ohm_m2": 25.6, "lowest_plasma_frequency_eV": 1.67, "highest_plasma_frequency_eV": 3.54, "resistivity_times_mean_free_path_along_best_axis_1e-16_ohm_m2": 16.9, "resistivity_times_mean_free_path_along_worst_axis_1e-16_ohm_m2": 49.8}, "ground_state": {"method": "r²SCAN", "program": "dft", "energy_above_hull_meV_per_atom": 2, "magnetic_order": "antiferromagnetic"}, "notes_on_the_results": {"notes": ["The plasma frequency is 3.54 eV along c, 2.40 along a and 1.67 along b, with a root mean square of 2.65.", "The resistivity times λ is 16.9 × 10⁻¹⁶ Ω m² along c, 26.4 along a and 49.8 along b, with a harmonic mean of 25.6."]}, "run_times": {"this_property": ["r²SCAN single point with band energies, 9 runs (22 atoms, 220 k-points, spin-polarised): from 83 s (bands at 136 k-points) to 2.8 min (bands at 320 k-points) on 16 vCPUs (AMD EPYC), summing to 19 min.", "BoltzTraP2, band interpolation and Boltzmann transport, 4 runs (22 atoms, 22 bands): from 3 s (55 irreducible k-points) to 9 s (966 irreducible k-points) on 4 vCPUs (Intel Xeon), summing to 21 s.", "Together these used 5.2 vCPU-hours."]}}